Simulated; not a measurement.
{"material": "Fm-3m PrH₂(111) on Pm-3m TmTl(111)", "family": "joints between two conductors", "design": {"substrate": "TmTl", "film": "PrH2", "fit": 1}, "method": "One abrupt interface between two stoichiometric slabs in vacuum, at 0 K, with the film strained to the substrate. Indices are on the axes of each space group's standard setting. Each crystal was relaxed beforehand in r²SCAN+rVV10 in VASP. The learned potential PET-MAD ranked its faces and endings, and with D3 chose the arrangement, and but for magnetic metals and some other magnets set the film's thinning and inner displacements and each slab's far face, which DFT holds as they are. r²SCAN+rVV10 in our DFT code (PAW, 480 eV, dipole correction) relaxed up to 6 Å on each side of the interface, and the same atoms of each slab alone, for up to three pairs of endings. The values are those of the pair with the highest work of separation less the cost of its two cuts, which is the potential's less what the bare slabs gain in DFT.", "check_against_measurements": {"summary": "The works were compared with published values for 30 pairs. The 6 pairs of solid elements, whose values rest on estimated surface energies, were 0.27 J/m² off (root mean square), but the 24 of a metal on a carbide, nitride or boride, mostly measured as liquid drops and then raised by 28% (the median by which the solid metals' calculated surface energies exceed their liquids' measured surface tensions), were 1.3 J/m² too high on average, and their differences hardly beat predicting none (1.15 against 1.26 J/m²). The work functions of 41 faces, nearly all of elements, were 0.31 eV off, and 0.11 eV too low on average. Works between other compounds, and the distance, are unchecked. About a fifth of the library was added after this comparison: most of its magnets, ordered alloys and semimetals, every crystal of over 24 atoms, and those with Pr, Nd or a noble gas.", "properties": {"work of separation": {"bar": "missed, with an error in a change of 1.18 J/m², against a bar of 0.45 and 1.44 for predicting no change", "least_change_taken_as_resolved": "1.45 J/m²"}, "contact potential": {"bar": "missed, with an error in a change of 0.41 eV, against a bar of 0.30 and 0.82 for predicting no change", "least_change_taken_as_resolved": "0.45 eV"}}}, "known_limit": "Where our DFT code holds a lanthanide's 4f shell in the core, it uses pslibrary's PAW files with an added f projector. That projector was set by agreement with VASP, so a repeat in VASP isn't wholly independent.", "warnings": ["The 4f electrons of Pr and Tm are held in the core, as for a trivalent atom, by pslibrary's PAW files with an added f projector that was set by agreement with VASP.", "Nothing tests how far the two crystals would react in time, or whether this interface could be grown. Other faces, endings or oxygen contents can give very different values."], "caution": "Some of these results are doubtful; see the notes after them.", "substrate": {"formula": "TmTl", "space_group": "Pm-3m", "lattice_lengths_A": [3.707, 3.707, 3.707], "face": "(111)", "cells_in_the_ending": 1, "outer_planes_before_relaxing": "Tl, Tm at 1.1 Å, Tl at 2.1 Å", "on_the_relaxed_bare_face": "each element's outermost atom lies at a depth of 0.0 Å for Tl and 1.1 Å for Tm", "bare_work_function_eV": 4.24}, "film": {"formula": "PrH2", "space_group": "Fm-3m", "lattice_lengths_A": [5.542, 5.542, 5.542], "face": "(111)", "cells_in_the_ending": 1, "outer_planes_before_relaxing": "H, Pr at 0.8 Å, H at 1.6 Å", "on_the_relaxed_bare_face": "each element's outermost atom lies at a depth of 0.0 Å for H and 0.9 Å for Pr", "note": "The lattice lengths are the unstrained crystal's, and the bare levels the strained film's.", "bare_work_function_eV": 2.83}, "fit": "7 cells of PrH₂(111) on 4 of TmTl(111), with [3-1-2] along [10-1], in 95.2 Å² and 132 atoms; the film is strained by +1.1% and +1.1% in the plane and −0.3% along its normal", "values": {"work_of_separation_J_per_m2": 1.37, "shortest_distance_across_A": 2.25, "contact_potential_eV": -1.41}, "standard_errors": {}, "definitions": {"work_of_separation_J_per_m2": "The energy to part the interface into two relaxed slabs, with the film still strained.", "shortest_distance_across_A": "The shortest distance between an atom of the substrate and one of the film.", "contact_potential_eV": "The film's work function less the substrate's, on the bare faces that join."}, "search": ["the learned potential PET-MAD, with D3's dispersion, relaxed 32 placings of 2 pairs of endings, and has a work of separation of 1.44 J/m² for this one", "TmTl ends, before relaxing and in one cell of its face, in Tl, Tm at 1.1 Å, Tl at 2.1 Å", "PrH₂ ends, before relaxing and in one cell of its face, in H, Pr at 0.8 Å, H at 1.6 Å", "the potential has no spin, and was given Y in place of Tm and La in place of Pr"], "other_endings": ["in the same DFT with TmTl ending in Tm, Tl at 1.1 Å, Tm at 2.1 Å, which ranks 0.15 J/m² behind: contact potential −0.24 eV and work of separation 1.25 J/m², with a bare work function of 3.07 eV for TmTl and H–Tm nearest across (its joined cell's furthest atom, of H, moved 1.32 Å; less sure, for a rearranged joined cell)"], "bonding": "shortest distance across 2.25 Å (H–Tm, the film's atom first); contacts within 1.17 times their covalent radii and 0.7 Å of both atoms' shortest: H–Tm 3.2 per nm² at 2.25–2.29 Å, Pr–Tl 10.5 per nm² at 3.08–4.04 Å", "structure": {"cell_A": [[10.486, 0.0, 0.0], [-5.243, 9.081, 0.0], [0.0, 0.0, 38.4]], "symbols": "Tm Tl Tm Tl Tm Tl Tm Tl Tm Tl Tm Tl Tm Tl Tm Tl Tm Tl Tm Tl Tm Tl Tm Tl Tm Tl Tm Tl Tm Tl Tm Tl Tm Tl Tm Tl Tm Tl Tm Tl Tm Tl Tm Tl Tm Tl Tm Tl H Pr H H Pr H H Pr H H Pr H H Pr H H Pr H H Pr H H Pr H H Pr H H Pr H H Pr H H Pr H H Pr H H Pr H H Pr H H Pr H H Pr H H Pr H H Pr H H Pr H H Pr H H Pr H H Pr H H Pr H H Pr H H Pr H H Pr H H Pr H", "substrate_atoms": 48, "positions_from_the_learned_potential_A": [[0.0, 0.0, 6.74], [0.0, 3.03, 7.26], [2.62, 1.51, 8.65], [0.0, 0.0, 9.85], [-0.0, 3.03, 10.87], [2.62, 1.51, 12.02], [-0.0, 0.0, 13.09], [0.04, 3.02, 14.26], [2.65, 1.48, 15.3], [-5.2, 9.01, 16.57], [-0.48, 2.85, 17.78], [2.44, 2.12, 18.47], [-2.62, 4.54, 6.74], [-2.62, 7.57, 7.26], [0.0, 6.05, 8.65], [-2.62, 4.54, 9.85], [-2.62, 7.57, 10.87], [0.0, 6.05, 12.02], [7.86, 4.54, 13.09], [-2.68, 7.54, 14.28], [-0.01, 6.05, 15.26], [-2.6, 4.82, 16.53], [-2.33, 8.07, 17.78], [0.03, 5.96, 18.49], [5.24, 0.0, 6.74], [5.25, 3.03, 7.26], [7.87, 1.51, 8.65], [5.24, 0.0, 9.85], [5.24, 3.03, 10.87], [7.86, 1.51, 12.02], [5.24, 0.0, 13.09], [5.26, 3.01, 14.2], [7.93, 1.59, 15.33], [0.25, 9.0, 16.34], [5.25, 3.06, 17.52], [7.34, 1.0, 18.49], [2.62, 4.54, 6.74], [2.62, 7.57, 7.26], [5.24, 6.05, 8.65], [2.62, 4.54, 9.85], [2.62, 7.57, 10.87], [5.24, 6.05, 12.02], [2.62, 4.54, 13.09], [2.62, 7.63, 14.25], [5.17, 6.0, 15.26], [2.35, 4.4, 16.47], [2.88, 7.23, 17.73], [5.8, 6.17, 18.33], [2.34, 5.54, 31.66], [-2.15, 6.41, 30.75], [0.09, 5.97, 30.01], [-2.16, 6.41, 28.41], [0.09, 5.98, 27.55], [2.34, 5.54, 26.71], [0.1, 5.99, 25.12], [2.35, 5.55, 24.31], [-2.18, 6.42, 23.48], [2.35, 5.64, 21.85], [1.5, 7.74, 21.12], [0.05, 5.98, 21.99], [-1.41, 4.24, 31.66], [4.59, 5.11, 30.75], [6.83, 4.67, 30.01], [4.58, 5.11, 28.41], [6.83, 4.68, 27.55], [-1.41, 4.25, 26.71], [6.82, 4.69, 25.11], [-1.4, 4.26, 24.32], [4.58, 5.11, 23.48], [-1.4, 4.18, 21.87], [-2.18, 6.34, 21.04], [6.78, 4.64, 20.68], [1.59, 1.65, 31.66], [7.58, 2.52, 30.75], [-0.66, 2.08, 30.01], [7.58, 2.52, 28.41], [-0.66, 2.09, 27.55], [1.59, 1.65, 26.71], [-0.66, 2.07, 25.11], [1.57, 1.62, 24.25], [7.59, 2.53, 23.56], [1.53, 1.51, 21.75], [0.88, 3.84, 21.1], [-0.66, 2.26, 20.04], [5.34, 2.95, 31.66], [0.84, 3.81, 30.75], [3.09, 3.38, 30.01], [0.84, 3.82, 28.41], [3.09, 3.38, 27.55], [5.34, 2.95, 26.71], [3.06, 3.37, 25.1], [5.33, 2.95, 24.33], [0.83, 3.8, 23.51], [5.35, 3.01, 21.87], [4.51, 5.08, 21.03], [3.07, 3.34, 21.91], [8.33, 0.35, 31.66], [3.84, 1.22, 30.75], [6.09, 0.78, 30.01], [3.84, 1.22, 28.41], [6.08, 0.79, 27.55], [8.33, 0.36, 26.71], [6.09, 0.78, 25.11], [8.36, 0.34, 24.26], [3.82, 1.22, 23.51], [8.48, 0.29, 21.77], [7.57, 2.53, 21.15], [6.13, 0.8, 22.1], [6.08, 6.84, 31.66], [1.59, 7.71, 30.75], [3.84, 7.27, 30.01], [1.59, 7.71, 28.41], [3.84, 7.27, 27.55], [6.08, 6.84, 26.71], [3.83, 7.28, 25.11], [6.07, 6.85, 24.26], [1.59, 7.7, 23.53], [6.0, 6.91, 21.76], [-5.16, 8.99, 20.58], [3.57, 7.24, 20.0], [-0.66, 8.14, 31.66], [-5.15, 9.0, 30.75], [-2.9, 8.56, 30.01], [-5.15, 9.0, 28.41], [-2.9, 8.57, 27.55], [-0.66, 8.14, 26.71], [-2.92, 8.57, 25.1], [-0.67, 8.14, 24.31], [-5.15, 9.0, 23.32], [-0.79, 8.15, 21.85], [3.92, 1.23, 21.08], [-2.73, 8.49, 20.03]], "relaxed_positions_A": [[0.0, 0.0, 6.74], [0.0, 3.03, 7.26], [2.62, 1.51, 8.65], [0.0, 0.0, 9.85], [-0.0, 3.03, 10.87], [2.62, 1.51, 12.02], [0.0, 0.0, 13.09], [0.02, 3.03, 14.2], [2.62, 1.46, 15.19], [-5.23, 9.02, 16.51], [-0.49, 2.88, 17.67], [2.4, 2.05, 18.23], [-2.62, 4.54, 6.74], [-2.62, 7.57, 7.26], [0.0, 6.05, 8.65], [-2.62, 4.54, 9.85], [-2.62, 7.57, 10.87], [0.0, 6.05, 12.02], [7.86, 4.54, 13.09], [-2.67, 7.54, 14.21], [0.02, 6.09, 15.18], [-2.6, 4.84, 16.38], [-2.28, 8.04, 17.64], [0.02, 5.93, 18.35], [5.24, 0.0, 6.74], [5.25, 3.03, 7.26], [7.87, 1.51, 8.65], [5.24, 0.0, 9.85], [5.24, 3.03, 10.87], [7.86, 1.51, 12.02], [5.24, 0.0, 13.09], [5.26, 3.02, 14.17], [7.96, 1.57, 15.23], [0.23, 9.06, 16.2], [5.27, 3.1, 17.38], [7.38, 0.97, 18.28], [2.62, 4.54, 6.74], [2.62, 7.57, 7.26], [5.24, 6.05, 8.65], [2.62, 4.54, 9.85], [2.62, 7.57, 10.87], [5.24, 6.05, 12.02], [2.62, 4.54, 13.09], [2.64, 7.61, 14.19], [5.17, 6.03, 15.19], [2.34, 4.37, 16.31], [2.84, 7.16, 17.61], [5.82, 6.23, 18.17], [2.32, 5.53, 31.3], [-2.17, 6.39, 30.4], [0.07, 5.96, 29.65], [-2.18, 6.4, 28.05], [0.07, 5.96, 27.19], [2.32, 5.53, 26.36], [0.07, 5.98, 24.79], [2.35, 5.56, 24.05], [-2.18, 6.4, 23.2], [2.36, 5.6, 21.61], [1.51, 7.72, 20.88], [0.05, 5.96, 21.64], [-1.42, 4.23, 31.3], [4.57, 5.1, 30.4], [6.82, 4.66, 29.65], [4.57, 5.1, 28.05], [6.81, 4.67, 27.19], [-1.42, 4.23, 26.36], [6.83, 4.69, 24.79], [-1.42, 4.23, 24.04], [4.58, 5.1, 23.2], [-1.41, 4.18, 21.63], [-2.2, 6.32, 20.82], [6.79, 4.63, 20.49], [1.57, 1.64, 31.3], [7.57, 2.5, 30.4], [-0.67, 2.06, 29.65], [7.56, 2.5, 28.05], [-0.68, 2.07, 27.19], [1.57, 1.64, 26.36], [-0.66, 2.07, 24.79], [1.55, 1.62, 23.98], [7.57, 2.49, 23.27], [1.53, 1.53, 21.54], [0.87, 3.82, 20.86], [-0.68, 2.26, 19.83], [5.32, 2.93, 31.3], [0.82, 3.8, 30.4], [3.07, 3.36, 29.65], [0.82, 3.8, 28.05], [3.07, 3.37, 27.19], [5.32, 2.94, 26.36], [3.06, 3.38, 24.77], [5.33, 2.96, 24.07], [0.85, 3.8, 23.21], [5.35, 2.99, 21.65], [4.53, 5.08, 20.82], [3.08, 3.33, 21.15], [8.31, 0.34, 31.3], [3.82, 1.2, 30.4], [6.07, 0.77, 29.65], [3.82, 1.21, 28.05], [6.07, 0.77, 27.19], [8.31, 0.34, 26.36], [6.08, 0.77, 24.78], [8.38, 0.33, 24.0], [3.82, 1.24, 23.21], [8.46, 0.29, 21.55], [7.57, 2.54, 20.93], [6.11, 0.79, 21.46], [6.07, 6.82, 31.3], [1.57, 7.69, 30.4], [3.82, 7.25, 29.65], [1.57, 7.69, 28.05], [3.82, 7.26, 27.19], [6.07, 6.83, 26.36], [3.84, 7.27, 24.79], [6.06, 6.85, 23.97], [1.57, 7.72, 23.23], [6.03, 6.9, 21.55], [-5.15, 8.97, 20.54], [3.56, 7.2, 19.78], [-0.68, 8.12, 31.3], [-5.17, 8.99, 30.4], [-2.92, 8.55, 29.65], [-5.17, 8.99, 28.05], [-2.92, 8.56, 27.19], [-0.68, 8.13, 26.36], [-2.93, 8.56, 24.78], [-0.7, 8.14, 24.04], [-5.15, 8.98, 23.03], [-0.77, 8.13, 21.61], [3.9, 1.2, 20.84], [-2.7, 8.48, 19.82]], "largest_force_eV_per_A": 0.038}, "notes_on_the_results": {"warnings": ["The joined cell has rearranged, moving an atom of H in PrH₂ by 1.7 Å, and another search could end elsewhere."]}, "run_times": ["structure search with the learned potential PET-MAD and D3 (132 atoms): 207 s on 16 vCPUs (AMD EPYC).", "r²SCAN+rVV10 relaxation of a slab in our DFT code, 5 runs (48 to 132 atoms): 83 to 370 s each on 16 vCPUs (AMD EPYC, Intel Xeon).", "r²SCAN+rVV10 single point of a slab in our DFT code, 5 runs (48 to 132 atoms): 44 to 288 s each on 16 vCPUs (AMD EPYC, Intel Xeon)."]}